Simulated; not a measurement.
{"formula": "TiP4O12", "space_group": "C2/c", "property": "band gap", "method": {"name": "HSE06, without phonons or spin–orbit coupling, but for the values that name the coupling", "program": "dft"}, "notes": ["Coordinates of k are in the reciprocal axes of the conventional cell."], "caution": "The crystal's structure or ground state is in some doubt; see the notes after the results.", "values": {"band_gap_eV": 4.19, "gap_type": "indirect, but nearly direct", "valence_top_at": "zone-boundary point k = (1, 0, 0)", "conduction_bottom_at": "zone-boundary point k = (0.5, 0.5, 0)", "least_direct_gap_eV": 4.21, "least_direct_gap_at": "zone-boundary point k = (1, 0, 0)", "band_gap_with_spin_orbit_eV": 4.19}, "structure": {"cell": {"a": 11.85, "b": 8.28, "c": 10.081, "beta": 119.85}, "sites": [["Ti", "4e", 0, 0.0497, 0.25], ["P", "8f", 0.0015, 0.258, 0.9749], ["P", "8f", 0.2004, 0.4863, 0.1915], ["O", "8f", 0.0257, 0.2142, 0.3991], ["O", "8f", 0.0328, 0.1207, 0.9029], ["O", "8f", 0.1134, 0.3536, 0.657], ["O", "8f", 0.118, 0.3826, 0.0366], ["O", "8f", 0.1811, 0.0393, 0.317], ["O", "8f", 0.2175, 0.4082, 0.3294]], "relaxed_in": "r²SCAN", "starting_structure": "a calculated one from the Materials Project"}, "ground_state": {"method": "r²SCAN", "program": "dft", "energy_above_hull_meV_per_atom": 23, "band_gap_eV": 2.91, "magnetic_order": "none"}, "notes_on_the_results": {"notes": ["Spin–orbit coupling doesn't change the gap in r²SCAN on this structure, and so is taken not to change HSE06's.", "The remaining notes are on the crystal's structure and ground state.", "Another structure of this formula, one from the Materials Project in space group Pbcn, lies 5 meV per atom below the crystal."], "on_the_method": {"known_error": "In our tests on 35 oxides of early transition metals to which it gave over 4 eV, HSE06's gap was always wider than the measured one, mostly an edge of absorption, by 1.0 eV on average."}}, "run_times": {"this_property": ["HSE06 single point with band energies (34 atoms, 30 k-points, bands at 5 k-points): 47 s on 16 vCPUs (AMD EPYC).", "r²SCAN+SOC single point with band energies (34 atoms, 30 k-points, with a search for the band edges over many further k-points): 28 s on 16 vCPUs (AMD EPYC).", "Together these used 20 vCPU-minutes.", "Of these, the runs added for a study of the band edges with spin–orbit coupling (methods run: r²SCAN+SOC) used 7.5 vCPU-minutes.", "A calculation may also rest on runs that weren't added for it."]}}